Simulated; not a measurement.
{"formula": "Cs3Bi3SnS8", "space_group": "R-3m", "property": "band gap", "method": {"name": "HSE06, without phonons or spin–orbit coupling, but for the values that name the coupling", "program": "dft", "known_error": "In our tests on 150 semiconductors to which it gave 1 to 4 eV, HSE06 missed the measured gap by 0.3 eV on average, and was up to about 1 eV too narrow in ionic ones."}, "notes": ["HSE06's band edges were sought on its k-mesh, at points where the ground state's bands lie at or near their edges, and where its own levels pointed to a narrower gap. So a place that symmetry doesn't fix is usually taken from those bands, and is only rough.", "The change that spin–orbit coupling makes to the gap is from HSE06 made self-consistent with it.", "In our tests on 16 gaps under 4 eV, HSE06 with the coupling was 0.2 eV narrower than measured on average, and it can be 1 eV narrower in an ionic crystal.", "Coordinates of k are in the reciprocal axes of the conventional cell."], "values": {"band_gap_eV": 1.74, "gap_type": "indirect", "valence_top_at": "zone-boundary point k = (0.5, 0, 0.5)", "conduction_bottom_at": "Γ", "least_direct_gap_eV": 2.36, "least_direct_gap_at": "near k = (0.14, 0.15, 0.03)", "band_gap_with_spin_orbit_eV": 1.68, "least_direct_gap_with_spin_orbit_eV": 2.15}, "structure": {"cell": {"a": 8.079, "c": 24.745}, "sites": [["Cs", "9d", 0.5, 0, 0.5], ["Bi", "9e", 0.5, 0, 0], ["Sn", "3a", 0, 0, 0], ["S", "6c", 0, 0, 0.2694], ["S", "18h", 0.1534, 0.8466, 0.0597]], "relaxed_in": "r²SCAN+rVV10", "starting_structure": "a calculated one from the Alexandria database"}, "ground_state": {"method": "r²SCAN+rVV10", "program": "dft", "energy_above_hull_meV_per_atom": 34, "band_gap_eV": 1.19, "band_gap_with_spin_orbit_eV": 1.17, "magnetic_order": "none"}, "run_times": {"this_property": ["HSE06 single point with band energies, 2 runs (15 atoms): 21 s (2×2×2 k-mesh, bands at 1 k-point) and 43 s (50 k-points, bands at 3 k-points) on 16 vCPUs (Intel Xeon).", "HSE06+SOC single point with band energies (15 atoms, 2×2×2 k-mesh, bands at 1 k-point): 92 s on 16 vCPUs (Intel Xeon).", "Together these used 42 vCPU-minutes."]}}